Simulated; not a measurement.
{"material": "amorphous Ge₂₀Te₆₇S₁₃", "family": "selector and phase-change alloys", "design": {"base": "Te", "second": "S", "second_percent": 13, "third": "Ge", "third_percent": 20, "fourth": null, "fourth_percent": 0}, "nominal_atomic_percent": {"Ge": 20.0, "S": 13.0, "Te": 67.0}, "method": "One cell of this glass, which learned potentials quenched from the melt and DFT then relaxed. One cell's values scatter about the glass's. The melts were cooled under a load, which was chosen to bring six trial glasses near their measured densities. So fast a quench leaves more disorder than a real glass has, and the composition may really crystallise or unmix. VASP then calculated the cells in r²SCAN+rVV10 at one k-point, without spin. A cell counts as relaxed if no force is over 0.15 eV/Å. A learned potential proposes how the ions follow a strain or a field, and directions in which it slides are pinned. That can leave one cell's modulus a fifth too high. The moduli are Voigt's averages, an upper bound. Neighbours are counted within 0.4 Å of the sum of their covalent radii but not across four-membered rings, and their means are over the atoms. The mean bond length averages each kind of bond's median. The formation energy is from the elements' crystals and molecules, whose runs had their own cutoff and k-meshes, with no correction. The electrons' responses are plain r²SCAN's. The spectrum is of independent electrons on a finer mesh, with the empty bands raised by HSE06's shift. Tauc's line is fitted where α is 100,000 to 400,000 per cm. The index is at 1550 nm, from that spectrum alone. The index leaves out the defects' absorption, below the Tauc gap or under 0.25 eV in r²SCAN. A nearly gapless cell's index can be a fifth from the others'.", "check_against_measurements": {"summary": "Against measurements on chalcogenide films and glasses, this method's mean error, and its root-mean-square error in a change, were: density 3% low and 4% (32 cases, and 1 with no value); Young's modulus 14% low and 20% (32 cases); index 7% high and 11% (18 cases); dielectric constant κ 4% high and 24% (8 cases, and 2 with no value); Tauc gap 22% low and 29% (27 cases). Over amorphous materials of all sorts, they were 1% high and 2% for 50 bond lengths, and 1% high and 13% for 53 coordination numbers. Between like materials the Tauc gap did no better than predicting no change. There were too few cases to judge dielectric constant κ. No formation energy or thermal conductivity was compared.", "properties": {"density": {"bar": "met", "least_change_taken_as_resolved": "10%"}, "Young's modulus": {"bar": "missed, with an error in a change of 20%, against a bar of 13% and 44% for predicting no change", "least_change_taken_as_resolved": "22%"}, "refractive index": {"bar": "missed, with an error in a change of 11%, against a bar of 3.5% and 22% for predicting no change", "least_change_taken_as_resolved": "13%"}, "mean bond length": {"bar": "missed, with an error in a change of 2.7% among films, against a bar of 2% and 22% for predicting no change", "least_change_taken_as_resolved": "4%"}, "mean coordination number": {"bar": "missed, with an error in a change of 13% (15% among films), against a bar of 10% and 69% for predicting no change", "least_change_taken_as_resolved": "17%"}}, "failed": {"Tauc gap, between like materials": "an error in a change of 29%, against a bar of 9% and 24% for predicting no change"}}, "atoms_in_the_cell": {"Ge": 20, "S": 13, "Te": 67}, "density_g_per_cm3": 5.037, "youngs_modulus_gpa": 19.041, "mean_coordination": 2.46, "mean_bond_length_angstrom": 2.615, "formation_energy_ev_per_atom": 0.014, "bulk_modulus_gpa": 14.736, "shear_modulus_gpa": 7.411, "failures": [], "structure_from_the_learned_potential": {"cubic_cell_side_angstrom": 14.937, "positions_angstrom": {"Ge": [[7.094, 11.598, 12.103], [8.158, 8.679, 2.347], [4.267, 10.188, 11.062], [0.313, 12.004, 0.672], [10.909, 3.93, 0.971], [9.465, 13.132, 7.298], [11.198, 5.295, 12.547], [5.575, 4.26, 12.657], [8.427, 14.45, 3.224], [13.369, 9.706, 7.244], [13.496, 13.49, 12.836], [1.631, 11.45, 12.509], [9.838, 2.714, 3.373], [8.544, 1.296, 6.764], [5.852, 6.095, 1.052], [11.403, 13.158, 14.153], [1.427, 10.406, 5.882], [6.058, 9.195, 14.574], [10.171, 9.882, 5.362], [11.124, 1.564, 13.266]], "S": [[10.45, 0.333, 7.379], [12.258, 2.415, 0.019], [10.409, 0.536, 3.391], [9.85, 14.804, 14.078], [2.28, 9.403, 11.566], [0.189, 13.89, 14.369], [8.832, 3.115, 1.405], [8.233, 8.729, 0.113], [14.325, 9.754, 5.217], [1.441, 10.419, 14.614], [13.242, 11.03, 0.972], [4.626, 7.972, 0.826], [11.655, 3.964, 3.083]], "Te": [[0.06, 4.763, 0.536], [7.448, 11.055, 9.419], [8.557, 3.503, 5.434], [0.702, 1.647, 6.377], [14.446, 6.875, 2.234], [6.673, 0.774, 1.788], [6.616, 10.821, 2.955], [13.104, 0.868, 11.727], [7.064, 2.026, 8.711], [6.962, 14.036, 9.098], [14.031, 1.264, 8.667], [3.21, 0.848, 8.564], [1.323, 5.019, 5.443], [7.292, 6.409, 3.183], [12.086, 13.024, 1.757], [10.11, 11.063, 13.299], [13.3, 1.082, 4.956], [11.983, 3.14, 8.251], [4.559, 8.061, 5.442], [4.244, 4.055, 1.307], [7.94, 7.592, 8.068], [13.436, 5.483, 8.42], [5.838, 6.074, 6.833], [3.245, 4.814, 13.685], [7.663, 10.019, 5.804], [14.34, 0.807, 2.433], [10.675, 8.85, 2.994], [11.189, 6.309, 0.008], [1.594, 14.732, 10.61], [6.181, 8.662, 12.048], [11.339, 12.276, 5.268], [13.591, 4.523, 11.814], [2.723, 10.685, 3.649], [1.338, 3.668, 9.595], [7.364, 5.638, 13.92], [11.139, 8.392, 7.231], [8.866, 5.303, 9.348], [10.493, 7.239, 11.012], [4.397, 4.29, 4.568], [7.413, 14.074, 5.628], [1.304, 2.862, 2.119], [14.01, 11.607, 11.178], [12.788, 12.25, 7.676], [12.485, 8.621, 12.892], [4.947, 9.993, 8.543], [2.982, 0.449, 4.188], [4.713, 13.926, 2.5], [13.61, 5.897, 5.701], [6.272, 1.731, 12.928], [14.842, 8.864, 9.138], [5.684, 11.647, 0.266], [4.528, 12.575, 11.988], [2.182, 2.103, 12.149], [5.438, 5.069, 10.157], [4.782, 1.848, 5.745], [2.781, 5.878, 10.393], [8.418, 14.28, 11.461], [14.668, 6.937, 12.638], [3.939, 0.766, 13.964], [2.323, 8.467, 7.438], [1.093, 12.944, 3.009], [1.923, 7.024, 3.591], [1.162, 12.661, 7.205], [10.625, 12.479, 10.949], [9.59, 3.264, 12.049], [3.897, 13.24, 7.637], [9.257, 12.093, 2.417]]}}, "structure_relaxed_by_dft": {"cubic_cell_side_angstrom": 15.088, "positions_angstrom": {"Ge": [[7.228, 11.527, 12.148], [8.084, 8.82, 2.301], [4.25, 10.303, 11.161], [0.219, 12.064, 0.77], [11.11, 4.083, 0.961], [9.493, 13.356, 7.292], [11.359, 5.463, 12.682], [5.392, 4.264, 12.768], [8.475, 14.694, 3.229], [13.545, 9.697, 7.244], [13.657, 13.687, 13.039], [1.651, 11.544, 12.849], [10.007, 2.799, 3.359], [8.615, 1.391, 6.826], [5.794, 6.141, 0.963], [11.547, 13.437, 14.336], [1.493, 10.42, 5.897], [6.001, 9.305, 14.653], [10.211, 9.941, 5.397], [11.277, 1.709, 13.367]], "S": [[10.517, 0.4, 7.403], [12.445, 2.573, 15.046], [10.498, 0.588, 3.398], [10.014, 0.016, 14.194], [2.274, 9.523, 11.754], [0.176, 13.984, 14.629], [9.023, 3.258, 1.391], [8.165, 8.859, 0.048], [14.547, 9.712, 5.24], [1.191, 10.37, 14.86], [13.24, 11.207, 1.129], [4.595, 8.052, 0.765], [11.871, 3.99, 3.078]], "Te": [[0.047, 4.772, 0.829], [7.479, 11.236, 9.457], [8.754, 3.583, 5.444], [0.534, 1.51, 6.391], [14.731, 6.837, 2.628], [6.753, 1.062, 1.904], [6.578, 10.993, 2.924], [13.245, 0.908, 11.874], [7.116, 2.117, 8.765], [7.064, 14.189, 9.17], [14.085, 1.147, 8.683], [3.198, 0.732, 8.665], [2.007, 5.01, 5.455], [7.27, 6.485, 3.085], [12.13, 13.242, 1.8], [10.272, 11.316, 13.488], [13.324, 0.866, 4.946], [12.195, 3.231, 8.408], [4.725, 8.191, 5.52], [4.182, 4.113, 1.319], [7.974, 7.85, 8.295], [14.076, 5.301, 8.352], [6.133, 6.207, 6.847], [3.092, 4.777, 13.881], [7.673, 9.978, 5.8], [14.446, 0.665, 2.422], [10.616, 9.011, 2.951], [11.308, 6.497, 0.007], [1.544, 14.718, 10.67], [6.195, 8.758, 12.101], [11.448, 12.336, 5.308], [13.824, 4.735, 12.089], [2.76, 10.704, 3.635], [1.118, 3.546, 9.66], [7.271, 5.636, 13.967], [11.326, 8.377, 7.163], [9.073, 5.591, 9.507], [10.84, 7.455, 11.089], [4.844, 4.341, 4.543], [7.445, 14.332, 5.636], [1.192, 2.785, 2.381], [14.268, 11.786, 11.407], [12.955, 12.248, 7.639], [12.71, 8.776, 13.049], [4.968, 10.094, 8.599], [3.087, 0.449, 4.363], [4.759, 14.354, 2.403], [14.217, 5.508, 5.603], [6.098, 1.71, 12.784], [15.059, 9.009, 9.182], [5.425, 11.725, 0.256], [4.726, 12.631, 12.172], [1.939, 1.815, 12.412], [5.153, 5.097, 10.279], [4.865, 1.909, 5.879], [2.515, 5.837, 10.53], [8.566, 14.494, 11.523], [14.937, 7.105, 12.955], [3.878, 0.778, 14.091], [2.42, 8.499, 7.487], [1.188, 13.009, 3.035], [2.235, 7.141, 3.679], [1.19, 12.664, 7.238], [10.68, 12.663, 11.098], [9.776, 3.421, 12.1], [3.901, 13.198, 7.923], [9.171, 12.277, 2.423]]}}, "run_times": ["melt and quench on a learned NEP in LAMMPS, and an anneal on PET-MAD-S 1.6, 6 runs (100 atoms): 1,274 to 1,380 s each on 4 vCPUs (AMD EPYC).", "r²SCAN+rVV10 relaxation in VASP, 6 runs (100 atoms): 1,036 to 2,073 s each on 16 vCPUs (AMD EPYC, Intel Xeon).", "r²SCAN response to a field in VASP, 2 runs (100 atoms): 2,952 to 6,886 s each on 16 vCPUs (AMD EPYC).", "r²SCAN+rVV10 elastic constants in VASP, 6 runs (100 atoms): 1,084 to 1,843 s each on 16 vCPUs (AMD EPYC, Intel Xeon).", "HSE06 levels in VASP, 4 runs (100 atoms): 237 to 325 s each on 16 vCPUs (AMD EPYC, Intel Xeon).", "r²SCAN optical spectrum in VASP, 4 runs (100 atoms): 706 to 989 s each on 16 vCPUs (AMD EPYC).", "r²SCAN response to a field in VASP, with no result, 2 runs: 119 to 6,961 s each on 16 vCPUs (AMD EPYC, Intel Xeon).", "r²SCAN+rVV10 force constants in VASP (100 atoms): 766 s on 16 vCPUs (Intel Xeon)."]}